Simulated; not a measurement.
{"step": "SiH3CH3* → CH3* + SiH3*", "covered_by": "CO*, 4 in the cell, or 3.6 a nm²", "face": "CoSi₂(111)", "about": "Part of a network of reactions for the thermal atomic layer deposition of CoSi2 on itself. The slab was cut from the crystal at rev-vdW-DF2's lattice (a = 5.349 Å), and is 10.7 Å thick, with its lowest 50% of atoms held and Si outermost. In rev-vdW-DF2 it had the lowest surface energy of 18 endings of 9 low-index faces that aren't polar, each in its smallest cell, at chemical potentials midway between those of the film's equilibria with its two neighbouring solids. In rev-vdW-DF2's tests of this slab with Cl, CO and an adatom, a finer k-mesh than the energies' moved an energy of adsorption by up to 0.02 eV (1.6%), a wider cell (where the site was the same) by 0.01 eV (1.2%), and more held layers by 0.09 eV (7.5%), where the percentages are of those energies' mean size.", "method": "Plane-wave PAW DFT in our DFT code. rev-vdW-DF2 made the structures and vibrations, from starts that learned potentials proposed, and r²SCAN+rVV10, optB88-vdW and RPBE are single points on those structures. optB88-vdW is close kin to rev-vdW-DF2, so their agreement shows little. RPBE has no dispersion, so it binds large fragments too weakly, to the slab and to each other. A star marks what is adsorbed. Energies are electronic, with no zero-point energy unless they say so. PET-MAD ran with D3 dispersion. The slab is Co36Si72, with its lowest 54 atoms held, in a cell of 1.12 nm² by 30 Å, with a dipole correction. Its k-mesh is 2×2 shifted for structures and 3×3 shifted for energies, which are extrapolated from a Gaussian smearing of 0.2 eV. Each energy had a search for lower electronic states. rev-vdW-DF2's also tested for a magnet, and the other methods have spin only where it found one. In a bond or a structure the slab's atoms are marked (s) and the layer's (l), and z is from the slab's highest atom under the layer alone. Atoms count as bonded within 1.22 times the sum of their covalent radii plus 0.1 Å, and hollows of different stacking aren't told apart. Wavenumbers are with the slab held still, so by the reduced mass the stretch of a bond to one of its atoms is too low, by up to about half where that atom is much the lighter. The layer is held still too, so the stretch of a heavy atom's bond to one of its light atoms can be several times too low. The layer's copies are spectators, and whatever the equation names is added to them. Every structure has that same count, which stay whole on the slab but are arranged anew, and its energy is taken against the layer alone, as its own search arranged it, which needn't be the lowest way. What is added can squeeze the spectators into the rest of a small cell, which can cost more than on a wide face at this coverage. Only a metal atom that is added, bare or in a complex, may bond to spectators, and not if one of its ligands is their like. Any other bond to one counts as another species, and so as another step. Whether such a layer would form, or last at a process's temperature, isn't tested here. Each reactant and product is at its lowest found, in a cell of its own with the whole layer. But SiH3CH3* was sought by landing the free molecule, so a lower form may lie behind a barrier. A path may pass through such a form, and the values still count from the given one.", "the_layer_alone_in_rev-vdW-DF2": {"copies_by_their_bonds": {"C to 1 Co": 4}}, "search": "The learned potential PET-MAD began 18 scans and 40 guesses with the bonds half made, tried tops in 96 further arrangements of the spectators, and refined the lowest. DFT tried 3 of its lowest paths, and a lower one may exist. Moves between sites, of the spectators too, are taken to be faster than the step.", "known_errors": ["Against 15 barriers of small molecules on Ru, Rh, Ir and NiAl, derived from measurements (three are those of functionals that match molecular beams, one of them RPBE), the mean absolute error was 0.41 eV (46% of the mean size) in rev-vdW-DF2, 0.50 (55%) in r²SCAN+rVV10, 0.35 (39%) in optB88-vdW and 0.16 (18%) in RPBE. On average rev-vdW-DF2 put the 7 from the gas 0.56 eV (77%) too low, the 5 splittings on the surface 0.29 eV (31%) too low and the 3 recombinations 0.28 eV (22%) too high. In rev-vdW-DF2, 29 differences between them of over 0.2 eV (0.87 on average) were 58% off, and 86% had the right sign. So rev-vdW-DF2 missed our pass mark (0.2 eV and 25%, with differences under 50% off and 85% right in sign). RPBE met it. Trends between faces are barely tested. No measured case had a halogen, a precursor or a large ligand, or was on Mo or a silicide.", "That check is of clean faces. Among spectators only two values were checked, water's binding among O on Ru and CO's barrier to burning among O on Rh (with 0.44 of a layer, against the measured 0.5), and the mean absolute error was 0.18 eV (20% of the mean size) in rev-vdW-DF2, 0.33 (37%) in r²SCAN+rVV10, 0.18 (21%) in optB88-vdW and 0.27 (30%) in RPBE. These are too few for a pass.", "A lower arrangement may exist. A fragment that is no step's reactant has seldom had such a start.", "Of 161 random states and tops on covered faces, a search twice as long from another seed found one lower by over 0.1 eV for 29 (18%), by 1.12 eV at most, and only a higher one for 25. It found one for 1 of the 2 that had none.", "In 14 random cases with no spin in the narrower cells, VASP's r²SCAN+rVV10 gave the saddles' heights over their two ends within 0.008 eV of this program's on average (1.0% of their mean size), and 0.04 eV at worst."], "outcome": "The top is a saddle that was converged on DFT's forces, with a negative curvature along its mode. DFT relaxations from its two sides gave the structures before and after it. Those could stop at 0.05 eV/Å, so either may be a shelf and no true minimum.", "top_above_the_reactants_eV": {"covered": {"rev-vdW-DF2": 1.67, "r²SCAN+rVV10": 1.62, "optB88-vdW": 1.77, "RPBE": 2.12, "range": "0.50 eV, 28% of their mean size (0.15 eV without RPBE)"}, "clean": {"rev-vdW-DF2": 1.71, "r²SCAN+rVV10": 1.65, "optB88-vdW": 1.8, "RPBE": 1.96}}, "top_above_the_free_molecule_eV": {"covered": {"rev-vdW-DF2": 1.31, "r²SCAN+rVV10": 1.27, "optB88-vdW": 1.31, "RPBE": 2.29, "range": "1.02 eV, 66% of their mean size (0.04 eV without RPBE)", "signs": "agree"}, "clean": {"rev-vdW-DF2": 1.43, "r²SCAN+rVV10": 1.37, "optB88-vdW": 1.46, "RPBE": 2.1}}, "top_above_the_products_eV": {"covered": {"rev-vdW-DF2": 2.15, "r²SCAN+rVV10": 2.29, "optB88-vdW": 2.13, "RPBE": 2.22, "range": "0.16 eV, 7% of their mean size (0.16 eV without RPBE)"}, "clean": {"rev-vdW-DF2": 2.44, "r²SCAN+rVV10": 2.64, "optB88-vdW": 2.41, "RPBE": 2.41}}, "reaction_energy_eV": {"covered": {"rev-vdW-DF2": -0.48, "r²SCAN+rVV10": -0.67, "optB88-vdW": -0.36, "RPBE": -0.1, "range": "0.57 eV, 142% of their mean size (0.31 eV without RPBE)", "signs": "agree"}, "clean": {"rev-vdW-DF2": -0.74, "r²SCAN+rVV10": -0.99, "optB88-vdW": -0.61, "RPBE": -0.44}}, "rise_of_the_top_from_the_clean_face_eV": {"rev-vdW-DF2": -0.12, "r²SCAN+rVV10": -0.11, "optB88-vdW": -0.15, "RPBE": 0.19, "range": "0.34 eV, 239% of their mean size (0.04 eV without RPBE)", "signs": "differ, but only by RPBE's"}, "rates": {"about": "By transition-state theory, at kT/h over the highest in free energy of the top and the two sides, with no tunnelling, diffusion or count of equivalent paths. Where two fragments meet, a constant is per site, and is to be multiplied by both coverages. The adsorbate's atoms vibrate harmonically on a rigid slab, with imaginary modes and those under 50 cm⁻¹ raised to that, which understates the entropy of what is loosely bound. They leave out the layer's own vibrations and the entropy of its arrangements.", "°C": [200, 300, 400], "forward": {"rev-vdW-DF2_zero_point_change_to_the_top_eV": -0.02, "rev-vdW-DF2_prefactor_over_the_top_at_300_°C_per_s": "1.9e+11", "log10_rate_constant_per_s": {"rev-vdW-DF2": [-6.3, -3.2, -1.1], "r²SCAN+rVV10": [-5.8, -2.8, -0.7], "optB88-vdW": [-7.3, -4.0, -1.8], "RPBE": [-11.0, -7.1, -4.4], "range": [5.2, 4.3, 3.7], "range_without_RPBE": [1.5, 1.2, 1.1]}}, "backward": {"rev-vdW-DF2_zero_point_change_to_the_top_eV": -0.02, "rev-vdW-DF2_prefactor_over_the_top_at_300_°C_per_s": "6.6e+12", "log10_rate_constant_per_s": {"rev-vdW-DF2": [-9.9, -5.9, -3.1], "r²SCAN+rVV10": [-11.4, -7.2, -4.2], "optB88-vdW": [-9.6, -5.7, -2.9], "RPBE": [-10.6, -6.5, -3.6], "range": [1.8, 1.5, 1.3], "range_without_RPBE": [1.8, 1.5, 1.3]}}, "from_the_gas": {"about": "Of an ideal gas that is trapped at every collision, and then either leaves or takes this step, on 15 sites a nm². It assumes a free way to where the path begins, which may be a ready hole in the layer, so the real chance may be orders of magnitude lower.", "collisions_per_site_and_s_at_10_Pa": [12000.0, 11000.0, 10000.0], "log10_chance_per_collision_if_the_way_in_is_free": {"rev-vdW-DF2": [-18.1, -15.5, -13.7], "r²SCAN+rVV10": [-17.6, -15.1, -13.3], "optB88-vdW": [-18.0, -15.5, -13.6], "RPBE": [-28.5, -24.1, -21.0], "range": [10.9, 9.0, 7.7], "range_without_RPBE": [0.5, 0.4, 0.4]}}}, "in_rev-vdW-DF2": {"apart": {"SiH3CH3*": "it lies clear of the slab", "CH3*": "C to 1 Si", "SiH3*": "Si to 1 Co and 3 Si"}, "along_the_path": {"before": {"eV_against_the_top_on_the_structures_mesh": -1.59, "parting_C1–Si5_Å": 1.88, "bonded": "it lies clear of the slab"}, "top": {"eV_against_the_top_on_the_structures_mesh": 0.0, "parting_C1–Si5_Å": 2.45, "bonded": "C to 1 Si"}, "after": {"eV_against_the_top_on_the_structures_mesh": -1.78, "parting_C1–Si5_Å": 3.63, "bonded": "C to 1 Si; Si to 1 Si"}}, "at_the_top": {"bonds_to_the_slab_Å": {"C1–Si(s)": [1.99]}, "own_bonds_Å": {"C1–H2": 1.1, "C1–H3": 1.1, "C1–H4": 1.12, "Si5–H6": 1.48, "Si5–H7": 1.49, "Si5–H8": 1.48}, "bader_charge_e": -0.09, "bader_charges_e": {"C1": -0.64, "H2": 0.04, "H3": 0.08, "H4": -0.04, "Si5": 2.34, "H6": -0.61, "H7": -0.64, "H8": -0.62}, "work_function_eV": {"the_layer_alone": 5.38, "with_it": 4.64}, "wavenumbers_cm-1": "237i 51 109 165 231 289 330 354 416 519 764 805 860 942 956 1020 1301 1383 2162 2190 2223 2774 2984 3048", "to_the_nearest_spectators_Å": ["C1–C(l) 2.94", "C1–C(l) 2.96", "H2–C(l) 3.11"], "structure_Å": "C1 0.00 0.00 2.05; H2 -0.84 -0.71 2.11; H3 -0.04 0.73 2.87; H4 1.02 -0.43 1.95; Si5 0.73 -2.12 3.04; H6 2.19 -2.36 3.10; H7 0.29 -1.45 4.29; H8 -0.19 -3.22 2.67; Si(s) -0.07 0.59 0.16; C(l) 2.01 2.03 1.37; C(l) -2.17 1.92 1.42; C(l) -3.76 -1.52 1.43"}}, "notes": ["In RPBE the reactant lies above the free molecule at this structure, so barriers and rates from that state mean little there."], "run_times": ["a search for a fragment's layers with the learned potential PET-MAD (144 atoms): 5,457 s on 16 vCPUs (AMD EPYC).", "anneals by molecular dynamics, and relaxations with a learned potential, and not DFT (116 atoms): 148 s on one shared H100.", "relaxations with a learned potential, and not DFT (116 atoms): 1 s on one shared H100.", "rev-vdW-DF2 relaxation of a slab in our DFT code, 3 runs (116 atoms): 117 to 134 s each on 16 vCPUs (AMD EPYC).", "rev-vdW-DF2 single point on a slab in our DFT code, with a search for lower electronic states, 4 runs (116 to 124 atoms): 44 to 869 s each on 16 vCPUs (AMD EPYC, Intel Xeon).", "a search for a fragment's poses with the learned potential PET-MAD (116 atoms): 363 s on 16 vCPUs (AMD EPYC).", "a search for a step's saddles with the learned potential PET-MAD, 2 runs (116 to 124 atoms): 3,020 to 3,556 s each on 16 vCPUs (AMD EPYC).", "a search for a fragment's poses among spectators with the learned potential PET-MAD (124 atoms): 989 s on 16 vCPUs (Intel Xeon).", "rev-vdW-DF2 search for a saddle and its ends in our DFT code, with the learned potential PET-MAD choosing the steps (124 atoms): 1,466 s on 16 vCPUs (Intel Xeon).", "r²SCAN+rVV10 single point on a slab in our DFT code, with a search for lower electronic states, 2 runs (116 to 124 atoms): 269 to 807 s each on 16 vCPUs (Intel Xeon).", "optB88-vdW single point on a slab in our DFT code, with a search for lower electronic states, 2 runs (116 to 124 atoms): 57 to 160 s each on 16 vCPUs (AMD EPYC).", "RPBE single point on a slab in our DFT code, with a search for lower electronic states, 2 runs (116 to 124 atoms): 39 to 41 s each on 16 vCPUs (AMD EPYC).", "rev-vdW-DF2 force constants of an adsorbate by finite differences in our DFT code, 2 runs (124 atoms): 604 to 944 s each on 16 vCPUs (Intel Xeon)."]}